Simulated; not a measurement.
{"property": "adsorption energy", "adsorbate": "MeOH", "adsorbate_name": "methanol", "adsorbate_formula": "CH4O", "surface": "bare C54-TiSi₂(001)", "series": ["Adsorption of water and the alcohols, ROH, on bare C54-TiSi₂(001), changing the group R", "Adsorption of MeOH on bare silicides and aluminides, changing the compound"], "definition": "The energy of the slab with one adsorbate, less those of the relaxed clean slab and the free adsorbate, so that a negative one means binding. It has no zero-point, thermal or spin–orbit term.", "method": "Plane-wave PAW DFT, with a dipole correction and Gaussian smearing of 0.2 eV, extrapolated to none. r²SCAN+rVV10 relaxed the slabs at a cutoff of 570 eV with a shifted 2×2 mesh, and their energies are single points with a Γ-centred 3×3 mesh. rev-vdW-DF2, vdW-DF2, optB88-vdW and RPBE each relaxed the lowest structure and its references again, with no search of its own (so a looser form may be lower in it) and with the slab scaled to its own lattice, at 510 eV (570 for vdW-DF2 and optB88-vdW). The free adsorbate is in a box, at Γ with 0.01 eV of smearing. The DFT code's cutoffs are the middle of a smooth edge, and its single points have its search for lower electronic states. The slab's runs have no spin.", "slab": "The slab was cut from the bulk crystal, with 4 atomic layers. The lowest 2 are held at the bulk's places. Its cell has 32 Ti and 64 Si, and one adsorbate on one side, which is 0.64 per nm².", "search": "The learned potential PET-MAD with D3 and another learned potential proposed poses from 208 starts and 48 further moves. DFT took a few steps in 10 trials, and went on to relax 4. The search was for the whole molecule, and didn't look for its reactions, whose products may lie much lower. Starts were put in contact, so a barrier may lie between the gas and a structure here.", "known_errors": "This sort of face wasn't checked against measurements. On others r²SCAN+rVV10 mostly bound small adsorbates too strongly, with mean errors of 23% for atoms, radicals and CO on bare metals, 31% for other molecules there and 41% on bare conducting compounds. Against the RPA on its own structures, on Cu, Ru, Mo and TiN, r²SCAN+rVV10 bound molecules more strongly by 0.42 eV on average (44%, in 38 cases), and atoms and radicals by 0.45 eV (12%, in 17). rev-vdW-DF2 did so by 21% and 13%. In 70 random cases, two searches that were at least as thorough as this one differed by over 0.05 eV in five (by up to 1.2 eV, or about 50%), and in a sixth only one of them found a minimum with the molecule whole. So a lower structure is missed in a few per cent or more. In 25 cases, 1.3 to 2 times the area moved the energy by 0.02 eV on average (1%), and 0.19 at most. On ten metallic faces two more held layers moved CO's and O's energies by 0.06 eV on average (2%), and by 0.13 at most.", "notes": ["This four-layer slab takes a slight (2×1) distortion, which is calculated and not a measured one.", "The energies here count from a higher, metastable form."], "adsorption_energy_eV": {"r²SCAN+rVV10": -1.18, "rev-vdW-DF2": -1.09, "vdW-DF2": null, "optB88-vdW": null, "RPBE": -0.57}, "why_null": {"vdW-DF2": "The slab doesn't keep its form in that functional, where atoms of the clean one moved by up to 1.4 Å.", "optB88-vdW": "The slab doesn't keep its form in that functional, where atoms of the clean one moved by up to 1.1 Å."}, "agreement": "The 3 functionals agree on the sign. They span 0.61 eV, or 52% of r²SCAN+rVV10's value.", "log10_of_the_desorption_rate_per_s": {"about": "Only an estimate, which takes the binding energy for the barrier. Its prefactor of 1e15 per second is assumed, and could be off by two or three powers of ten. Each 0.1 eV of error in the energy is about another, and r²SCAN+rVV10 mostly binds too strongly, so the true rate is probably higher, and may lie outside the range. A reaction may come first.", "150 °C": {"r²SCAN+rVV10": 1, "range_over_the_functionals": [1, 8]}, "300 °C": {"r²SCAN+rVV10": 5, "range_over_the_functionals": [5, 10]}}, "in_r²SCAN+rVV10": {"geometry": {"about": "A bond here is a distance within 0.4 Å of the sum of two covalent radii, or 0.3 Å with H.", "binding": "Its O is bonded to 1 Ti of the surface.", "bonds_to_the_surface": {"adsorbate O (which had bonds to 1 C and 1 H) to surface Ti": {"ang": [2.16], "bond_index_ICOBI": [0.3]}}, "height_of_its_lowest_O_over_the_outermost_Si_and_Ti_ang": 2.21, "its_most_changed_bonds_free_and_adsorbed_ang": {"C–O": [[1.42, 1.442]], "O–H": [[0.96, 0.969]], "C–H": [[1.095, 1.09], [1.095, 1.091], [1.088, 1.087]]}, "angles_free_and_adsorbed_deg": {"at its bonded O": [[108.1], [109.9]]}, "largest_move_in_the_slab_but_for_H_ang": {"Ti": 0.11}, "shortest_distance_to_its_periodic_images_ang": 10.02}, "parts_of_the_energy_eV": {"straining_the_slab": 0.05, "straining_the_adsorbate": 0.02, "joining_the_two_in_those_shapes": -1.25}, "rVV10's_term_within_the_whole_eV": -0.19, "bader_charges_e": {"net_on_the_adsorbate's_atoms": -0.01, "at_its_closest_bonds_before_and_after": {"adsorbate O (which had bonds to 1 C and 1 H)": [-1.11, -1.19], "surface Ti": [1.23, 1.35]}}, "dipole_of_the_free_adsorbate_debye": 1.6, "work_function_clean_and_covered_eV": [3.84, 3.34], "d_band_centre_of_the_clean_site_from_the_fermi_level_eV": {"Ti": 0.97}, "vibrations": {"about": "Harmonic and unscaled. The slab is fixed but for atoms bonded to the adsorbate (unless 6.5 or more times as heavy as their partner), so some modes are partly the slab's. The zero-point change is with all of it fixed. The adsorbed list has only modes with over 12% of their kinetic energy on the adsorbate. Modes against the surface are rough, and those under 100 cm⁻¹ aren't listed.", "free_per_cm": [3829, 3113, 3035, 2982, 1507, 1494, 1472, 1373, 1172, 1082, 1041, 301], "adsorbed_per_cm": [3675, 3140, 3107, 3020, 1490, 1480, 1460, 1345, 1171, 1083, 999, 458, 337, 244, 200, 179, 167, 144, 100], "change_of_zero_point_energy_on_adsorption_eV": 0.05}, "structure": {"about": "In Å, from the slab's nearest atom, with z along the outward normal.", "cell_ang": [[12.547, 0.0, 0.0], [-1.763, 12.492, 0.0], [0.0, 0.0, 23.0]], "adsorbate": ["C 0.63 -0.38 3.15", "O -0.27 0.13 2.14", "H 1.60 0.11 3.08", "H 0.18 -0.25 4.13", "H 0.75 -1.44 2.93", "H -0.45 1.07 2.31"], "nearest_atoms_of_the_slab": ["Ti 0.00 0.00 0.00", "Si -0.90 2.71 0.00", "Si 0.83 -2.46 -0.10", "Si -2.75 0.69 -0.13", "Si 2.78 -0.45 -0.05", "Si 1.92 1.94 -0.04", "Si -1.70 -2.38 -0.11", "Ti 3.53 -3.12 -0.10", "Si -0.43 1.30 -2.17", "Ti -3.62 3.12 -0.10"]}}, "as_the_other_functionals_relaxed_it": {"rev-vdW-DF2": {"lattice_longer_by_percent": 0.6, "bond_from_its_O_to_Ti_ang": 2.17}, "RPBE": {"lattice_longer_by_percent": 1.3, "bond_from_its_O_to_Ti_ang": 2.25}}, "orbital_levels_from_the_vacuum_eV": {"about": "An empty level within 1.2 eV of the vacuum is left out.", "r²SCAN+rVV10": {"free_adsorbate": {"highest_filled": -6.6}}}, "runs_below": "They are those on the slab with its adsorbate, and any that ran out of memory. The references' had like inputs, and are left out with their warnings. The first steps were stopped after six on purpose, which the DFT code can call a failure.", "run_times": ["relaxations with a learned potential, and not DFT (102 atoms): 16 s on one shared H100.", "search for poses with the learned potential PET-MAD-S 1.6.0 and D3 (102 atoms): 943 s on 16 vCPUs (AMD EPYC).", "r²SCAN+rVV10 first steps from several poses in the DFT code, 3 runs (102 atoms): 569 to 842 s each on 8 vCPUs (AMD EPYC).", "r²SCAN+rVV10 relaxation, 4 runs (102 atoms): 100 to 394 s each on 8 vCPUs (AMD EPYC).", "r²SCAN+rVV10 forces at displaced structures, for vibrations, in the DFT code (102 atoms): 2,772 s on 8 vCPUs (AMD EPYC).", "run in the DFT code that needed more memory, 2 runs: 457 to 500 s each on 8 vCPUs (AMD EPYC).", "r²SCAN+rVV10 single point (102 atoms): 526 s on 16 vCPUs (AMD EPYC).", "r²SCAN+rVV10 single point, 2 runs (102 atoms): 425 to 740 s each on 8 vCPUs (AMD EPYC).", "rev-vdW-DF2 relaxation (102 atoms): 465 s on 8 vCPUs (Intel Xeon).", "rev-vdW-DF2 single point (102 atoms): 130 s on 8 vCPUs (AMD EPYC).", "vdW-DF2 relaxation (102 atoms): 1,020 s on 8 vCPUs (Intel Xeon).", "vdW-DF2 single point (102 atoms): 208 s on 8 vCPUs (AMD EPYC).", "optB88-vdW relaxation (102 atoms): 862 s on 8 vCPUs (AMD EPYC).", "optB88-vdW single point (102 atoms): 146 s on 8 vCPUs (AMD EPYC).", "RPBE relaxation (102 atoms): 237 s on 8 vCPUs (AMD EPYC).", "RPBE single point (102 atoms): 125 s on 8 vCPUs (AMD EPYC)."]}